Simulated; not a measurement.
{"formula": "CaAgIn5", "space_group": "P4/mmm", "property": "relaxed structure and formation energy", "method": {"name": "r²SCAN", "program": "dft", "known_error": "On alloys and other crystals with few anions or none in our tests, it missed measured formation enthalpies by 0.05 eV per atom and volumes by 1.5% on average. Its competing phases and elements may have used any of our builds. Put on one zero, their energies agreed within 0.13 meV per atom in nine of ten, but about one magnetic run in fifty ended in another state."}, "notes": ["A learned potential took the relaxation's first steps, and DFT finished it. No distortion of lower symmetry was looked for, except any that an order of spins or orbitals brings, so the crystal may be unstable against one.", "The hull is built from a list of measured and predicted phases of these elements, in the same method. Most of those were relaxed by a learned potential and then loosely by DFT, which in a few left the potential's cell as it was.", "In our tests the cohesive energies of 22 transition metals missed by 0.4 eV per atom on average, and a compound carries its elements' errors in proportion.", "The states at the Fermi level are averaged over about 0.1 eV.", "A label such as In1 counts that element's sites, in the structure's order.", "The formation energy is relative to fcc Ca, fcc Ag and tetragonal In.", "Our list of phases has no other structure of this formula, so none was compared."], "values": {"formation_energy_eV_per_atom": -0.257, "energy_above_hull_meV_per_atom": 26, "cohesive_energy_eV_per_atom": 2.68, "band_gap_eV": 0.0, "states_at_fermi_level_per_eV_per_atom": 0.45, "unenhanced_sommerfeld_coefficient_mJ_per_K2_per_mol_of_atoms": 1.05, "density_g_per_cm3": 6.84, "volume_Å3_per_atom": 25.05, "magnetic_order": "none", "dimensions_of_bonding": 3, "is_polar": false, "nearest_neighbours_Å": {"Ag–In": 2.88, "In–In": 3.12, "Ca–In": 3.26}, "neighbours": {"Ca": "12 In (8 at 3.26 and 4 at 3.42 Å)", "Ag": "8 In at 2.88 Å [cube]", "In1": "8 In at 3.26 Å and 4 Ca at 3.42 Å [cuboctahedron]", "In2": "2 Ag at 2.88 Å, 7 In (1 at 3.12, 2 at 3.26 and 4 at 3.42 Å) and 2 Ca at 3.26 Å"}, "shortest_distances_of_other_pairs_Å": {"Ca–Ag": 3.75}, "lowest_mixture_of_other_formulas": [{"formula": "AgIn2", "space_group": "Fm-3m", "share_of_atoms": 0.429, "formation_energy_eV_per_atom": -0.066, "structure_is_by_analogy": true}, {"formula": "CaIn2", "space_group": "P6_3/mmc", "share_of_atoms": 0.429, "formation_energy_eV_per_atom": -0.594, "structure_is_from": "the Materials Project"}, {"formula": "In", "share_of_atoms": 0.143}], "energy_above_that_mixture_meV_per_atom": 26}, "structure": {"cell": {"a": 4.834, "c": 7.504}, "sites": [["Ca", "1a", 0, 0, 0], ["Ag", "1b", 0, 0, 0.5], ["In", "1c", 0.5, 0.5, 0], ["In", "4i", 0, 0.5, 0.2919]], "relaxed_in": "r²SCAN", "before_relaxation": {"source": "a calculated one from the Alexandria database", "space_group": "P4/mmm", "cell": {"a": 4.904, "c": 7.508}, "sites": [["Ca", "1a", 0, 0, 0], ["Ag", "1b", 0, 0, 0.5], ["In", "1c", 0.5, 0.5, 0], ["In", "4i", 0, 0.5, 0.2893]]}}, "notes_on_the_results": {"notes": ["The AgIn₂ in the mixture lies 19 meV per atom below a measured form, which is in space group I4/mcm (COD 1509415).", "The relaxed crystal is itself among the listed phases, one from Alexandria.", "No moments survive from a start with parallel spins."]}, "run_times": {"relaxation_and_ground_state": ["The learned potential PET-MAD, first guess at the structure, which DFT may not use (7 atoms): 13 s on 4 vCPUs (AMD EPYC).", "r²SCAN single point, 4 runs (7 atoms): from 6 s (192 k-points, light settings) to 15 s (500 k-points) on 4 vCPUs (AMD EPYC), summing to 40 s.", "r²SCAN relaxation (7 atoms, 216 k-points, 5 steps): 13 s on 4 vCPUs (AMD EPYC).", "r²SCAN relaxation (7 atoms, 500 k-points, 5 steps): 9 s on 16 vCPUs (AMD EPYC).", "r²SCAN single point with band energies (7 atoms, 256 k-points, bands at 144 k-points): 15 s on 4 vCPUs (AMD EPYC).", "Together these used 7.8 vCPU-minutes."]}}